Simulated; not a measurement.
{"formula": "YCu2Si2", "space_group": "I4/mmm", "property": "relaxed structure and formation energy", "method": {"name": "r²SCAN", "program": "dft", "known_error": "On alloys and other crystals with few anions or none in our tests, it missed measured formation enthalpies by 0.05 eV per atom and volumes by 1.5% on average."}, "notes": ["A learned potential took the relaxation's first steps, and DFT finished it. No distortion of lower symmetry was looked for, except any that an order of spins or orbitals brings, so the crystal may be unstable against one.", "The hull is built from a list of measured and predicted phases of these elements, in the same method. Most of those were relaxed by a learned potential and then loosely by DFT, which in a few left the potential's cell as it was.", "In our tests the cohesive energies of 22 transition metals missed by 0.4 eV per atom on average, and a compound carries its elements' errors in proportion.", "The states at the Fermi level are averaged over about 0.1 eV.", "The formation energy is relative to hcp Y (ferromagnetic in r²SCAN, unlike the real metal; the moments lower it by about 40 meV per atom), fcc Cu and diamond Si.", "Our list of phases has no other structure of this formula, so none was compared."], "values": {"formation_energy_eV_per_atom": -0.632, "energy_above_hull_meV_per_atom": 0, "cohesive_energy_eV_per_atom": 4.88, "band_gap_eV": 0.0, "states_at_fermi_level_per_eV_per_atom": 0.23, "unenhanced_sommerfeld_coefficient_mJ_per_K2_per_mol_of_atoms": 0.55, "density_g_per_cm3": 5.8, "volume_Å3_per_atom": 15.58, "magnetic_order": "none", "dimensions_of_bonding": 3, "is_polar": false, "nearest_neighbours_Å": {"Si–Si": 2.35, "Cu–Si": 2.37, "Y–Si": 3.04}, "neighbours": {"Y": "8 Si at 3.04 Å and 8 Cu at 3.17 Å", "Cu": "4 Si at 2.37 Å, 4 Cu at 2.81 Å and 4 Y at 3.17 Å", "Si": "1 Si at 2.35 Å, 4 Cu at 2.37 Å and 4 Y at 3.04 Å"}, "shortest_distances_of_other_pairs_Å": {"Y–Y": 3.97}, "lowest_mixture_of_other_formulas": [{"formula": "YCu4Si3", "space_group": "P4/mmm", "share_of_atoms": 0.457, "formation_energy_eV_per_atom": -0.382, "structure_is_from": "Alexandria"}, {"formula": "Y2CuSi3", "space_group": "Fmmm", "share_of_atoms": 0.343, "formation_energy_eV_per_atom": -0.8, "structure_is_from": "OQMD"}, {"formula": "YCu4Si2", "space_group": "Cmmm", "share_of_atoms": 0.2, "formation_energy_eV_per_atom": -0.416, "structure_is_from": "Alexandria"}], "energy_above_that_mixture_meV_per_atom": -100}, "structure": {"cell": {"a": 3.969, "c": 9.894}, "sites": [["Y", "2a", 0, 0, 0], ["Cu", "4d", 0, 0.5, 0.25], ["Si", "4e", 0, 0, 0.3813]], "relaxed_in": "r²SCAN", "before_relaxation": {"source": "a calculated one from the Materials Project", "space_group": "I4/mmm", "cell": {"a": 3.955, "c": 9.944}, "sites": [["Y", "2a", 0, 0, 0], ["Cu", "4d", 0, 0.5, 0.25], ["Si", "4e", 0, 0, 0.382]]}}, "notes_on_the_results": {"notes": ["The relaxed crystal is itself among the listed phases, one from the Materials Project, and the Materials Project or the COD lists a sample in its space group.", "No lower state came from starting with parallel spins."]}, "run_times": {"relaxation_and_ground_state": ["r²SCAN single point, 5 runs (5 atoms): from 4 s (128 k-points, spin-polarised) to 6 s (400 k-points, spin-polarised, light settings) on 4 vCPUs (AMD EPYC), summing to 24 s.", "r²SCAN relaxation (5 atoms, 512 k-points, 4 steps): 11 s on 4 vCPUs (AMD EPYC).", "r²SCAN single point with band energies (5 atoms, 576 k-points, bands at 284 k-points): 8 s on 4 vCPUs (AMD EPYC).", "Together these used 2.9 vCPU-minutes."]}}